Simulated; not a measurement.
{"formula": "SrBi2Ta2O9", "space_group": "I4/mmm", "property": "Seebeck coefficient against doping and temperature", "of": {"carriers": "electrons"}, "method": {"name": "Boltzmann equation at a constant relaxation time, on r²SCAN's bands with spin–orbit coupling", "program": "The DFT code and BoltzTraP2 26.3.1"}, "notes": ["BoltzTraP2 interpolated the bands from 107 k-points that symmetry leaves distinct, and misses further points near the edges by about 1 meV.", "Each mass is that of one parabolic band with as many electrons and the same conductivity or Seebeck coefficient.", "While one sign of carrier conducts, the coefficient depends on how the relaxation time changes with energy, and not on its length. The second set of values has scattering in proportion to the density of states, which in doped crystals missed measurements by more, nearly always falling short, and sometimes had the wrong sign.", "The highest power factor is sought among the dopings of 10¹⁷ to 10²¹ per cm³ that give the coefficient the carriers' own sign, and leave the Fermi level within 0.5 eV of the gap.", "Doping only moves the Fermi level in the static crystal's bands, which is crude at 10²¹ per cm³. Phonon drag and polarons are left out, and whether the crystal can be so doped or so heated isn't calculated.", "The remaining notes are on the crystal's structure and ground state.", "A real form can lie above another if it is made at high pressure or temperature. DFT can also misrank two forms, as r²SCAN puts rutile above anatase, and hcp Co above bcc.", "With spin–orbit coupling a gap in r²SCAN is usually too narrow, so it needn't be nearer the real one than the gap without."], "caution": "Some of these results are doubtful; see the notes after them.", "values": {"net_doping_per_cm3": [1e+18, 1e+19, 1e+20, 1e+21], "seebeck_coefficient_microvolt_per_K": {"300 K": [-523, -328, -156, -29], "600 K": [-618, -420, -228, -59], "900 K": [-663, -465, -269, -91]}, "seebeck_coefficient_with_scattering_by_density_of_states_microvolt_per_K": {"300 K": [-455, -263, -116, -20], "600 K": [-571, -374, -193, -38], "900 K": [-624, -426, -234, -54]}, "seebeck_coefficient_by_axis_microvolt_per_K": {"a": {"300 K": [-539, -343, -164, -29], "600 K": [-626, -428, -233, -60], "900 K": [-668, -470, -272, -92]}, "c": {"300 K": [-436, -238, -51, 55], "600 K": [-502, -303, -106, 81], "900 K": [-539, -340, -140, 70]}}, "conductivity_over_relaxation_time_1e18_per_ohm_m_s": {"300 K": [0.026, 0.26, 2.5, 26], "600 K": [0.026, 0.26, 2.6, 25], "900 K": [0.026, 0.26, 2.6, 25]}, "conductivity_over_relaxation_time_by_axis_1e18_per_ohm_m_s": {"a": {"300 K": [0.033, 0.33, 3.5, 39], "600 K": [0.036, 0.36, 3.7, 38], "900 K": [0.037, 0.37, 3.8, 37]}, "c": {"300 K": [0.012, 0.11, 0.56, 0.26], "600 K": [0.005, 0.048, 0.34, 0.29], "900 K": [0.0029, 0.028, 0.22, 0.31]}}, "fermi_level_above_the_conduction_band_bottom_eV": {"300 K": [-0.09, -0.03, 0.05, 0.29], "600 K": [-0.24, -0.12, 0.02, 0.29], "900 K": [-0.4, -0.22, -0.03, 0.27]}, "conductivity_mass_in_electron_masses": {"300 K": [1.1, 1.1, 1.1, 1.1], "600 K": [1.1, 1.1, 1.1, 1.1], "900 K": [1.1, 1.1, 1.1, 1.1]}, "seebeck_mass_in_electron_masses": {"300 K": [1.3, 1.3, 1.4, 0.95], "600 K": [1.3, 1.3, 1.3, 1.0], "900 K": [1.2, 1.2, 1.2, 1.1]}, "highest_power_factor_over_relaxation_time_1e10_W_per_m_K2_s": {"300 K": 6.5, "600 K": 16, "900 K": 25}, "doping_at_that_power_factor_per_cm3": {"300 K": 2e+20, "600 K": 3e+20, "900 K": 4e+20}, "seebeck_coefficient_at_that_power_factor_microvolt_per_K": {"300 K": -113, "600 K": -152, "900 K": -162}, "gap_of_these_bands_eV": 2.27}, "structure": {"cell": {"a": 3.905, "c": 24.673}, "sites": [["Sr", "2a", 0, 0, 0], ["Bi", "4e", 0, 0, 0.2005], ["Ta", "4e", 0, 0, 0.4138], ["O", "2b", 0, 0, 0.5], ["O", "4d", 0, 0.5, 0.25], ["O", "4e", 0, 0, 0.3377], ["O", "8g", 0, 0.5, 0.0774]], "relaxed_in": "r²SCAN", "starting_structure": "a calculated one from the Materials Project"}, "ground_state": {"method": "r²SCAN", "program": "dft", "energy_above_hull_meV_per_atom": 21, "magnetic_order": "none"}, "notes_on_the_results": {"notes": ["The bands have a gap of 2.27 eV, against a gap of 2.70 eV without spin–orbit coupling.", "Within 0.3 eV of their bottom, the conduction bands have minima at the zone-boundary point k = (0, 0, 1) (one valley) and at the zone-boundary point k = (0, 0, 1) (one valley, 0.10 eV higher). Here k is in the reciprocal axes of the conventional cell. Valleys with a barrier of under 15 meV between them count as one.", "The values without an axis are for grains of all orientations side by side. It can conduct under 5% as well along c as it does at best, so the coefficient there is of little use.", "The remaining notes are on the crystal's structure and ground state.", "The crystal lies 21 meV per atom above another structure of this formula, a measured one (COD 1525918) in space group Cmc2_1.", "Without spin–orbit coupling, a wide gap in r²SCAN of an oxide of Bi is typically within about 10% of the measured edge of absorption."], "on_the_method": {"known_error": "In our only tests with gaps over 1 eV in r²SCAN, on three oxides and TiCoSb, whose gaps reach 2.2 eV, it fell short of all 14 measured coefficients, typically by a third."}}, "run_times": {"this_property": ["r²SCAN+SOC single point with band energies, 3 runs (14 atoms, 49 k-points): from 8 s (bands at 17 k-points) to 23 s (bands at 100 k-points) on 16 vCPUs (AMD EPYC), summing to 42 s.", "BoltzTraP2, band interpolation and Boltzmann transport (14 atoms, 11 bands, 107 irreducible k-points): 6 s on 4 vCPUs (AMD EPYC).", "BoltzTraP2, band interpolation and search for valleys (14 atoms, 11 bands, 107 irreducible k-points): 4 s on 4 vCPUs (AMD EPYC).", "Together these used 12 vCPU-minutes."]}}